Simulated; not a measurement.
{"formula": "Cs4ZrO4", "space_group": "P2_1/c", "property": "orbital make-up of the electronic states", "method": {"name": "r²SCAN+rVV10, with Löwdin's projections of the states", "program": "our DFT code", "known_error": "In our tests on 61 crystals, our DFT code and VASP agreed within 0.05 eV on a centre and 1 point on a share nine times in ten, but another choice of orbitals often changes a share by 10 to 60% of itself, and typically moves a centre by 0.1 eV, or by 0.3 for an early metal's d and 0.7 for a metal's p."}, "notes": ["Our DFT code projects the states on free atoms' orbitals, made orthogonal by Löwdin's method, and our own script averages over energy, so counts and shares are approximate.", "A shell's centre is the mean energy of the middle 80% of its filled states, over all its element's atoms, and its marks are the means around their 10% and 90% points. Its count includes its share of the bonds, so a formally empty shell has one too.", "What a shell has below the lowest energy that is counted, as in the 2s bands of N, O and F, is left out, so its count can be short.", "Energies are from the valence-band top, and states are counted down to −12 eV, or −17 for Cs 5p. A shell may have gaps between its marks, so its centre is a mean and needn't be a level. Weight in a distant band can pull a mark far out, and the centre too.", "The shares of the highest filled and the lowest empty state are means over any states that are degenerate with them. Those within 0.3 eV can differ, since a flatter band nearby can outweigh that state.", "The empty d shell of Cs isn't projected on, so the other atoms' shares take in part of that weight.", "These states are calculated without spin–orbit coupling, which would split Cs 5p.", "The remaining notes are on the crystal's structure and ground state.", "The gap in r²SCAN+rVV10 is typically 20 to 30% too narrow, by our tests."], "caution": "Some of these results are doubtful; see the notes after them.", "structure": {"cell": {"a": 7.136, "b": 19.709, "c": 7.097, "beta": 112.64}, "sites": [["Cs", "4e", 0.1524, 0.0836, 0.2222], ["Cs", "4e", 0.2, 0.2173, 0.674], ["Cs", "4e", 0.2821, 0.0162, 0.7525], ["Cs", "4e", 0.3238, 0.6877, 0.3296], ["Zr", "4e", 0.2459, 0.6226, 0.8056], ["O", "4e", 0.0776, 0.6913, 0.6115], ["O", "4e", 0.0904, 0.595, 0.9724], ["O", "4e", 0.2872, 0.5481, 0.6387], ["O", "4e", 0.5018, 0.6661, 0.9875]], "relaxed_in": "r²SCAN+rVV10", "starting_structure": "a measured one from the Crystallography Open Database"}, "values": {"filled_shells": {"Cs 5p": {"electrons_per_atom": 5.9, "centre_eV": -7.52, "lower_mark_eV": -8.3, "upper_mark_eV": -6.9}, "Zr 4d": {"electrons_per_atom": 2.1, "centre_eV": -1.44, "lower_mark_eV": -2.4, "upper_mark_eV": -1.2}, "O 2p": {"electrons_per_atom": 5.1, "centre_eV": -0.81, "lower_mark_eV": -1.5, "upper_mark_eV": -0.1}}, "shares_within_0.3_eV_of_the_valence_band_top_percent": {"O 2p": 93, "the rest": 7}, "shares_within_0.3_eV_of_the_conduction_band_bottom_percent": {"O 2p": 2, "Zr 4d": 1, "the rest": 97}, "shares_of_the_highest_filled_state_percent": {"O 2p": 92, "the rest": 8}, "shares_of_the_lowest_empty_state_percent": {"Zr 4d": 1, "O 2p": 1, "the rest": 98}}, "ground_state": {"method": "r²SCAN+rVV10", "program": "our DFT code", "energy_above_hull_meV_per_atom": 0, "magnetic_order": "none"}, "notes_on_the_results": {"notes": ["The highest energy at which Cs 5p holds most of the states is −6.77 eV, and the next band begins 5.10 eV above that.", "The rest of the states lies in shells that aren't named, such as most elements' outer s, or in no orbital, as between the atoms. At the conduction-band bottom it is so large that the named shells are a poor description. Most metals' empty p shells aren't projected on, so their neighbours' counts and shares take in part of that weight."]}, "run_times": {"this_property": ["Our DFT code, r²SCAN+rVV10 single point with density of states (36 atoms, 48 k-points, 243-point k-mesh for the density of states): 2.4 min on 16 vCPUs (AMD EPYC)."]}}